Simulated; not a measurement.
{"formula": "Ti8PdSi2Sb4", "space_group": "I-42m", "property": "magnetic moments under pressure", "method": {"name": "r²SCAN, from cells of slightly less and more volume with the shape and atoms relaxed, at 0 K", "program": "dft", "known_error": "In our tests of r²SCAN on three strongly magnetic metals, the net moment's fall with pressure was within 12% of the measured one in two of them, but three times too small in YFe₂, and in 29 crystals whose d ln m/d ln V was 1 or more, another meta-GGA found no magnetic order in half, and typically differed by a factor of two in the rest."}, "notes": ["The values leave out spin–orbit coupling."], "caution": "The crystal's structure or ground state is in some doubt; see the notes after the results.", "values": {"log_moment_slope_with_log_volume": 8.18, "hydrostatic_bulk_modulus_GPa": 118}, "structure": {"cell": {"a": 10.317, "c": 4.99}, "sites": [["Ti", "16j", 0.079, 0.294, 0.245], ["Pd", "2a", 0, 0, 0], ["Si", "4c", 0, 0.5, 0], ["Sb", "8i", 0.1521, 0.1521, 0.72]], "relaxed_in": "r²SCAN", "starting_structure": "a calculated one, made by putting other elements into a structure from the Materials Project or the Crystallography Open Database and relaxing it with the learned potential PET-OMat"}, "ground_state": {"method": "r²SCAN", "program": "dft", "energy_above_hull_meV_per_atom": 0, "magnetic_order": "antiferromagnetic", "kind_of_order_is_decided_in_this_method": false}, "notes_on_the_results": {"notes": ["With 2% less and more volume (steps of 0.02 in ln V), and the shape and atoms relaxed, in the same magnetic order, the pressure changes by +2.49 and −2.24 GPa, which is a bulk modulus of 118 GPa. Each 1% of volume changes a by 0.33% and c by 0.33%.", "The integral of the spin density's size, which is 0.23 μB per atom, changes by −15.37% when squeezed and by +17.35% when stretched, so d ln m/d ln V is 8.18.", "The remaining notes are on the crystal's structure and ground state.", "The magnetic order is undecided, since the lowest states are too close to rank with confidence. DFT often gives a metal weak moments that the real one lacks, so this one's may not be real."]}, "run_times": {"this_property": ["r²SCAN relaxation in a fixed cell, 5 runs (30 atoms, 160 k-points, spin-polarised): from 42 s (1 step) to 2.1 min (4 steps) on 16 vCPUs, summing to 7.8 min."]}}